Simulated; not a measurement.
{"series": "A molecule breaks one of a surface atom's bonds (the proton's relay: none; the surface: Si(110), with one H on each top Si atom; the site: 1; the bond: to *Si (a back bond); the atom's end groups: (OH); the atom's bonds to the solid: 3)", "what_changes": "the etchant", "about": "These values are gathered from the members' own records, and the series may have further members that aren't given here. A pair of members is compared in the methods that have both. The methods disagree on it if two put it in opposite orders, each by more than any stated margin, and it's otherwise too close to tell if one is within that margin. Signs are counted likewise. A percentage is null where the mean size is within the margin. Agreement between methods doesn't show that they're right.", "quantities": [{"quantity": "the barrier from the lowest earlier minimum on the surface to the saddle, in eV", "methods_and_checks": [{"for": ["HF", "H₂O"], "about": "Plane-wave PAW DFT on slabs in VASP 6.6.1, with no zero-point terms. A learned potential proposed the structures, r²SCAN+rVV10 converged them, and any other method is a single point on those. Where 17 saddles from the same search were set against experiments, mostly for small molecules on silicon and metals, r²SCAN+rVV10's energy from the gas was off by 0.38 eV on average (70% of their mean size), and too low in 16. Against seven measured activation energies of eliminations from silanes, halodisilanes and germanes in the gas, r²SCAN+rVV10 with zero-point terms was off by 0.18 eV on average (8%), and missed our mark on the changes between like reactions (0.28 eV off, or about 100% of their mean size). On those molecules ωB97M-V (7%) and CCSD(T) (5%) met our marks. The highest step of one atom's removal didn't predict the measured activation energies of eight whole etches of Si and SiO₂, and missed our mark. Three of those, all by halogens or their atoms, had a stage for which no path to a stable product was found, and the other five were off by 0.8 eV on average (about 80%). These checks, and any counts of repeated searches, are from calculations in our DFT code, another code. The quickest 26 of 28 steps that were searched afresh in both codes had the same sort of outcome, though in one a search found only a part of the path. Their r²SCAN+rVV10 barriers and other energies differed by a mean 0.018 eV (under 2%), and by at most 0.05 eV but for two reaction energies (0.13 and 0.28 eV), whose searches probably found different products. The other 2 weren't compared. RPBE has no dispersion term, so can put a state that dispersion binds, as it does a large adsorbed molecule, far too high. The methods' agreement is therefore also counted without it. A value “on a cluster” is a hybrid's on the slab, corrected to the named method on a cluster that is cut from it, and so isn't independent of that hybrid's."}, {"for": ["H₂O₂"], "about": "Plane-wave PAW DFT on slabs in VASP 6.6.1, with no zero-point terms. A learned potential proposed the structures, r²SCAN+rVV10 converged them, and any other method is a single point on those. Where 17 saddles from the same search were set against experiments, mostly for small molecules on silicon and metals, r²SCAN+rVV10's energy from the gas was off by 0.38 eV on average (70% of their mean size), and too low in 16. Against seven measured activation energies of eliminations from silanes, halodisilanes and germanes in the gas, r²SCAN+rVV10 with zero-point terms was off by 0.18 eV on average (8%), and missed our mark on the changes between like reactions (0.28 eV off, or about 100% of their mean size). On those molecules ωB97M-V (7%) and CCSD(T) (5%) met our marks. The highest step of one atom's removal didn't predict the measured activation energies of eight whole etches of Si and SiO₂, and missed our mark. Three of those, all by halogens or their atoms, had a stage for which no path to a stable product was found, and the other five were off by 0.8 eV on average (about 80%). These checks, and any counts of repeated searches, are from calculations in our DFT code, another code. The quickest 26 of 28 steps that were searched afresh in both codes had the same sort of outcome, though in one a search found only a part of the path. Their r²SCAN+rVV10 barriers and other energies differed by a mean 0.018 eV (under 2%), and by at most 0.05 eV but for two reaction energies (0.13 and 0.28 eV), whose searches probably found different products. The other 2 weren't compared. RPBE has no dispersion term, so can put a state that dispersion binds, as it does a large adsorbed molecule, far too high. The methods' agreement is therefore also counted without it."}], "members": [{"member": "HF", "r²SCAN+rVV10": 1.98, "CCSD(T) on a cluster": 2.26, "HSE06-D3(BJ)": 2.1, "rev-vdW-DF2": 1.91, "RPBE": 2.03, "ωB97M-V on a cluster": 2.11}, {"member": "H₂O", "r²SCAN+rVV10": 1.47, "CCSD(T) on a cluster": 1.59, "HSE06-D3(BJ)": 1.48, "rev-vdW-DF2": 1.44, "RPBE": 1.63, "ωB97M-V on a cluster": 1.47}, {"member": "H₂O₂", "note": "No path was found. A search for the etchant's first reaction there has a record of its own."}], "agreement": {"margin": 0.03, "all methods but CCSD(T) on a cluster and RPBE and ωB97M-V on a cluster": {"on_each_member's_sign": {"agree": 2, "disagree": 0}, "on_each_pair's_order": {"agree": 1, "disagree": 0}}, "all methods": {"on_each_member's_sign": {"agree": 2, "disagree": 0}, "on_each_pair's_order": {"agree": 1, "disagree": 0}}, "HSE06-D3(BJ) against r²SCAN+rVV10": {"on_each_member's_sign": {"agree": 2, "disagree": 0}, "on_each_pair's_order": {"agree": 1, "disagree": 0}, "mean_difference": 0.065, "mean_absolute_difference_as_percent_of_the_mean_size": 3.8, "mean_absolute_difference_in_changes_between_members_as_percent_of_their_mean_size": 21.6}, "rev-vdW-DF2 against r²SCAN+rVV10": {"on_each_member's_sign": {"agree": 2, "disagree": 0}, "on_each_pair's_order": {"agree": 1, "disagree": 0}, "mean_difference": -0.05, "mean_absolute_difference_as_percent_of_the_mean_size": 2.9, "mean_absolute_difference_in_changes_between_members_as_percent_of_their_mean_size": 7.8}, "CCSD(T) on a cluster against r²SCAN+rVV10": {"on_each_member's_sign": {"agree": 2, "disagree": 0}, "on_each_pair's_order": {"agree": 1, "disagree": 0}, "mean_difference": 0.2, "mean_absolute_difference_as_percent_of_the_mean_size": 11.6, "mean_absolute_difference_in_changes_between_members_as_percent_of_their_mean_size": 31.4}, "RPBE against r²SCAN+rVV10": {"on_each_member's_sign": {"agree": 2, "disagree": 0}, "on_each_pair's_order": {"agree": 1, "disagree": 0}, "mean_difference": 0.105, "mean_absolute_difference_as_percent_of_the_mean_size": 6.1, "mean_absolute_difference_in_changes_between_members_as_percent_of_their_mean_size": 21.6}, "ωB97M-V on a cluster against r²SCAN+rVV10": {"on_each_member's_sign": {"agree": 2, "disagree": 0}, "on_each_pair's_order": {"agree": 1, "disagree": 0}, "mean_difference": 0.065, "mean_absolute_difference_as_percent_of_the_mean_size": 3.8, "mean_absolute_difference_in_changes_between_members_as_percent_of_their_mean_size": 25.5}}}, {"quantity": "the largest rise on the whole way from the reactants to the products, any desorption included, in eV", "methods_and_checks": [{"for": ["HF", "H₂O"], "about": "Plane-wave PAW DFT on slabs in VASP 6.6.1, with no zero-point terms. A learned potential proposed the structures, r²SCAN+rVV10 converged them, and any other method is a single point on those. Where 17 saddles from the same search were set against experiments, mostly for small molecules on silicon and metals, r²SCAN+rVV10's energy from the gas was off by 0.38 eV on average (70% of their mean size), and too low in 16. Against seven measured activation energies of eliminations from silanes, halodisilanes and germanes in the gas, r²SCAN+rVV10 with zero-point terms was off by 0.18 eV on average (8%), and missed our mark on the changes between like reactions (0.28 eV off, or about 100% of their mean size). On those molecules ωB97M-V (7%) and CCSD(T) (5%) met our marks. The highest step of one atom's removal didn't predict the measured activation energies of eight whole etches of Si and SiO₂, and missed our mark. Three of those, all by halogens or their atoms, had a stage for which no path to a stable product was found, and the other five were off by 0.8 eV on average (about 80%). These checks, and any counts of repeated searches, are from calculations in our DFT code, another code. The quickest 26 of 28 steps that were searched afresh in both codes had the same sort of outcome, though in one a search found only a part of the path. Their r²SCAN+rVV10 barriers and other energies differed by a mean 0.018 eV (under 2%), and by at most 0.05 eV but for two reaction energies (0.13 and 0.28 eV), whose searches probably found different products. The other 2 weren't compared. RPBE has no dispersion term, so can put a state that dispersion binds, as it does a large adsorbed molecule, far too high. The methods' agreement is therefore also counted without it. A value “on a cluster” is a hybrid's on the slab, corrected to the named method on a cluster that is cut from it, and so isn't independent of that hybrid's."}, {"for": ["H₂O₂"], "about": "Plane-wave PAW DFT on slabs in VASP 6.6.1, with no zero-point terms. A learned potential proposed the structures, r²SCAN+rVV10 converged them, and any other method is a single point on those. Where 17 saddles from the same search were set against experiments, mostly for small molecules on silicon and metals, r²SCAN+rVV10's energy from the gas was off by 0.38 eV on average (70% of their mean size), and too low in 16. Against seven measured activation energies of eliminations from silanes, halodisilanes and germanes in the gas, r²SCAN+rVV10 with zero-point terms was off by 0.18 eV on average (8%), and missed our mark on the changes between like reactions (0.28 eV off, or about 100% of their mean size). On those molecules ωB97M-V (7%) and CCSD(T) (5%) met our marks. The highest step of one atom's removal didn't predict the measured activation energies of eight whole etches of Si and SiO₂, and missed our mark. Three of those, all by halogens or their atoms, had a stage for which no path to a stable product was found, and the other five were off by 0.8 eV on average (about 80%). These checks, and any counts of repeated searches, are from calculations in our DFT code, another code. The quickest 26 of 28 steps that were searched afresh in both codes had the same sort of outcome, though in one a search found only a part of the path. Their r²SCAN+rVV10 barriers and other energies differed by a mean 0.018 eV (under 2%), and by at most 0.05 eV but for two reaction energies (0.13 and 0.28 eV), whose searches probably found different products. The other 2 weren't compared. RPBE has no dispersion term, so can put a state that dispersion binds, as it does a large adsorbed molecule, far too high. The methods' agreement is therefore also counted without it."}], "members": [{"member": "HF", "r²SCAN+rVV10": 1.98, "CCSD(T) on a cluster": 2.26, "HSE06-D3(BJ)": 2.1, "rev-vdW-DF2": 1.91, "RPBE": 2.03, "ωB97M-V on a cluster": 2.11}, {"member": "H₂O", "r²SCAN+rVV10": 1.47, "CCSD(T) on a cluster": 1.59, "HSE06-D3(BJ)": 1.48, "rev-vdW-DF2": 1.44, "RPBE": 1.63, "ωB97M-V on a cluster": 1.47}, {"member": "H₂O₂", "note": "No path was found. A search for the etchant's first reaction there has a record of its own."}], "agreement": {"margin": 0.03, "all methods but CCSD(T) on a cluster and RPBE and ωB97M-V on a cluster": {"on_each_member's_sign": {"agree": 2, "disagree": 0}, "on_each_pair's_order": {"agree": 1, "disagree": 0}}, "all methods": {"on_each_member's_sign": {"agree": 2, "disagree": 0}, "on_each_pair's_order": {"agree": 1, "disagree": 0}}, "HSE06-D3(BJ) against r²SCAN+rVV10": {"on_each_member's_sign": {"agree": 2, "disagree": 0}, "on_each_pair's_order": {"agree": 1, "disagree": 0}, "mean_difference": 0.065, "mean_absolute_difference_as_percent_of_the_mean_size": 3.8, "mean_absolute_difference_in_changes_between_members_as_percent_of_their_mean_size": 21.6}, "rev-vdW-DF2 against r²SCAN+rVV10": {"on_each_member's_sign": {"agree": 2, "disagree": 0}, "on_each_pair's_order": {"agree": 1, "disagree": 0}, "mean_difference": -0.05, "mean_absolute_difference_as_percent_of_the_mean_size": 2.9, "mean_absolute_difference_in_changes_between_members_as_percent_of_their_mean_size": 7.8}, "CCSD(T) on a cluster against r²SCAN+rVV10": {"on_each_member's_sign": {"agree": 2, "disagree": 0}, "on_each_pair's_order": {"agree": 1, "disagree": 0}, "mean_difference": 0.2, "mean_absolute_difference_as_percent_of_the_mean_size": 11.6, "mean_absolute_difference_in_changes_between_members_as_percent_of_their_mean_size": 31.4}, "RPBE against r²SCAN+rVV10": {"on_each_member's_sign": {"agree": 2, "disagree": 0}, "on_each_pair's_order": {"agree": 1, "disagree": 0}, "mean_difference": 0.105, "mean_absolute_difference_as_percent_of_the_mean_size": 6.1, "mean_absolute_difference_in_changes_between_members_as_percent_of_their_mean_size": 21.6}, "ωB97M-V on a cluster against r²SCAN+rVV10": {"on_each_member's_sign": {"agree": 2, "disagree": 0}, "on_each_pair's_order": {"agree": 1, "disagree": 0}, "mean_difference": 0.065, "mean_absolute_difference_as_percent_of_the_mean_size": 3.8, "mean_absolute_difference_in_changes_between_members_as_percent_of_their_mean_size": 25.5}}}, {"quantity": "the saddle's energy from the gas, in eV", "methods_and_checks": [{"for": ["HF", "H₂O"], "about": "Plane-wave PAW DFT on slabs in VASP 6.6.1, with no zero-point terms. A learned potential proposed the structures, r²SCAN+rVV10 converged them, and any other method is a single point on those. Where 17 saddles from the same search were set against experiments, mostly for small molecules on silicon and metals, r²SCAN+rVV10's energy from the gas was off by 0.38 eV on average (70% of their mean size), and too low in 16. Against seven measured activation energies of eliminations from silanes, halodisilanes and germanes in the gas, r²SCAN+rVV10 with zero-point terms was off by 0.18 eV on average (8%), and missed our mark on the changes between like reactions (0.28 eV off, or about 100% of their mean size). On those molecules ωB97M-V (7%) and CCSD(T) (5%) met our marks. The highest step of one atom's removal didn't predict the measured activation energies of eight whole etches of Si and SiO₂, and missed our mark. Three of those, all by halogens or their atoms, had a stage for which no path to a stable product was found, and the other five were off by 0.8 eV on average (about 80%). These checks, and any counts of repeated searches, are from calculations in our DFT code, another code. The quickest 26 of 28 steps that were searched afresh in both codes had the same sort of outcome, though in one a search found only a part of the path. Their r²SCAN+rVV10 barriers and other energies differed by a mean 0.018 eV (under 2%), and by at most 0.05 eV but for two reaction energies (0.13 and 0.28 eV), whose searches probably found different products. The other 2 weren't compared. RPBE has no dispersion term, so can put a state that dispersion binds, as it does a large adsorbed molecule, far too high. The methods' agreement is therefore also counted without it. A value “on a cluster” is a hybrid's on the slab, corrected to the named method on a cluster that is cut from it, and so isn't independent of that hybrid's."}, {"for": ["H₂O₂"], "about": "Plane-wave PAW DFT on slabs in VASP 6.6.1, with no zero-point terms. A learned potential proposed the structures, r²SCAN+rVV10 converged them, and any other method is a single point on those. Where 17 saddles from the same search were set against experiments, mostly for small molecules on silicon and metals, r²SCAN+rVV10's energy from the gas was off by 0.38 eV on average (70% of their mean size), and too low in 16. Against seven measured activation energies of eliminations from silanes, halodisilanes and germanes in the gas, r²SCAN+rVV10 with zero-point terms was off by 0.18 eV on average (8%), and missed our mark on the changes between like reactions (0.28 eV off, or about 100% of their mean size). On those molecules ωB97M-V (7%) and CCSD(T) (5%) met our marks. The highest step of one atom's removal didn't predict the measured activation energies of eight whole etches of Si and SiO₂, and missed our mark. Three of those, all by halogens or their atoms, had a stage for which no path to a stable product was found, and the other five were off by 0.8 eV on average (about 80%). These checks, and any counts of repeated searches, are from calculations in our DFT code, another code. The quickest 26 of 28 steps that were searched afresh in both codes had the same sort of outcome, though in one a search found only a part of the path. Their r²SCAN+rVV10 barriers and other energies differed by a mean 0.018 eV (under 2%), and by at most 0.05 eV but for two reaction energies (0.13 and 0.28 eV), whose searches probably found different products. The other 2 weren't compared. RPBE has no dispersion term, so can put a state that dispersion binds, as it does a large adsorbed molecule, far too high. The methods' agreement is therefore also counted without it."}], "members": [{"member": "HF", "r²SCAN+rVV10": 1.53, "CCSD(T) on a cluster": 1.87, "HSE06-D3(BJ)": 1.67, "rev-vdW-DF2": 1.47, "RPBE": 1.8, "ωB97M-V on a cluster": 1.7}, {"member": "H₂O", "r²SCAN+rVV10": 1.07, "CCSD(T) on a cluster": 1.26, "HSE06-D3(BJ)": 1.11, "rev-vdW-DF2": 1.06, "RPBE": 1.48, "ωB97M-V on a cluster": 1.13}, {"member": "H₂O₂", "note": "No path was found. A search for the etchant's first reaction there has a record of its own."}], "agreement": {"margin": 0.03, "all methods but CCSD(T) on a cluster and RPBE and ωB97M-V on a cluster": {"on_each_member's_sign": {"agree": 2, "disagree": 0}, "on_each_pair's_order": {"agree": 1, "disagree": 0}}, "all methods": {"on_each_member's_sign": {"agree": 2, "disagree": 0}, "on_each_pair's_order": {"agree": 1, "disagree": 0}}, "HSE06-D3(BJ) against r²SCAN+rVV10": {"on_each_member's_sign": {"agree": 2, "disagree": 0}, "on_each_pair's_order": {"agree": 1, "disagree": 0}, "mean_difference": 0.09, "mean_absolute_difference_as_percent_of_the_mean_size": 6.9, "mean_absolute_difference_in_changes_between_members_as_percent_of_their_mean_size": 21.7}, "rev-vdW-DF2 against r²SCAN+rVV10": {"on_each_member's_sign": {"agree": 2, "disagree": 0}, "on_each_pair's_order": {"agree": 1, "disagree": 0}, "mean_difference": -0.035, "mean_absolute_difference_as_percent_of_the_mean_size": 2.7, "mean_absolute_difference_in_changes_between_members_as_percent_of_their_mean_size": 10.9}, "CCSD(T) on a cluster against r²SCAN+rVV10": {"on_each_member's_sign": {"agree": 2, "disagree": 0}, "on_each_pair's_order": {"agree": 1, "disagree": 0}, "mean_difference": 0.265, "mean_absolute_difference_as_percent_of_the_mean_size": 20.4, "mean_absolute_difference_in_changes_between_members_as_percent_of_their_mean_size": 32.6}, "RPBE against r²SCAN+rVV10": {"on_each_member's_sign": {"agree": 2, "disagree": 0}, "on_each_pair's_order": {"agree": 1, "disagree": 0}, "mean_difference": 0.34, "mean_absolute_difference_as_percent_of_the_mean_size": 26.2, "mean_absolute_difference_in_changes_between_members_as_percent_of_their_mean_size": 30.4}, "ωB97M-V on a cluster against r²SCAN+rVV10": {"on_each_member's_sign": {"agree": 2, "disagree": 0}, "on_each_pair's_order": {"agree": 1, "disagree": 0}, "mean_difference": 0.115, "mean_absolute_difference_as_percent_of_the_mean_size": 8.8, "mean_absolute_difference_in_changes_between_members_as_percent_of_their_mean_size": 23.9}}}, {"quantity": "the adsorption energy, in eV", "methods_and_checks": ["Plane-wave PAW DFT on slabs in VASP 6.6.1, with no zero-point terms. A learned potential proposed the structures, r²SCAN+rVV10 converged them, and any other method is a single point on those. Where 17 saddles from the same search were set against experiments, mostly for small molecules on silicon and metals, r²SCAN+rVV10's energy from the gas was off by 0.38 eV on average (70% of their mean size), and too low in 16. Against seven measured activation energies of eliminations from silanes, halodisilanes and germanes in the gas, r²SCAN+rVV10 with zero-point terms was off by 0.18 eV on average (8%), and missed our mark on the changes between like reactions (0.28 eV off, or about 100% of their mean size). On those molecules ωB97M-V (7%) and CCSD(T) (5%) met our marks. The highest step of one atom's removal didn't predict the measured activation energies of eight whole etches of Si and SiO₂, and missed our mark. Three of those, all by halogens or their atoms, had a stage for which no path to a stable product was found, and the other five were off by 0.8 eV on average (about 80%). These checks, and any counts of repeated searches, are from calculations in our DFT code, another code. The quickest 26 of 28 steps that were searched afresh in both codes had the same sort of outcome, though in one a search found only a part of the path. Their r²SCAN+rVV10 barriers and other energies differed by a mean 0.018 eV (under 2%), and by at most 0.05 eV but for two reaction energies (0.13 and 0.28 eV), whose searches probably found different products. The other 2 weren't compared. RPBE has no dispersion term, so can put a state that dispersion binds, as it does a large adsorbed molecule, far too high. The methods' agreement is therefore also counted without it. A value “on a cluster” is a hybrid's on the slab, corrected to the named method on a cluster that is cut from it, and so isn't independent of that hybrid's."], "members": [{"member": "HF", "r²SCAN+rVV10": -0.45, "CCSD(T) on a cluster": -0.39, "HSE06-D3(BJ)": -0.43, "rev-vdW-DF2": -0.43, "RPBE": -0.23, "ωB97M-V on a cluster": -0.41}, {"member": "H₂O", "r²SCAN+rVV10": -0.4, "CCSD(T) on a cluster": -0.33, "HSE06-D3(BJ)": -0.37, "rev-vdW-DF2": -0.38, "RPBE": -0.15, "ωB97M-V on a cluster": -0.34}], "agreement": {"margin": 0.03, "all methods but CCSD(T) on a cluster and RPBE and ωB97M-V on a cluster": {"on_each_member's_sign": {"agree": 2, "disagree": 0}, "on_each_pair's_order": {"agree": 1, "disagree": 0}}, "all methods": {"on_each_member's_sign": {"agree": 2, "disagree": 0}, "on_each_pair's_order": {"agree": 1, "disagree": 0}}, "HSE06-D3(BJ) against r²SCAN+rVV10": {"on_each_member's_sign": {"agree": 2, "disagree": 0}, "on_each_pair's_order": {"agree": 1, "disagree": 0}, "mean_difference": 0.025, "mean_absolute_difference_as_percent_of_the_mean_size": 5.9, "mean_absolute_difference_in_changes_between_members_as_percent_of_their_mean_size": 20.0}, "rev-vdW-DF2 against r²SCAN+rVV10": {"on_each_member's_sign": {"agree": 2, "disagree": 0}, "on_each_pair's_order": {"agree": 1, "disagree": 0}, "mean_difference": 0.02, "mean_absolute_difference_as_percent_of_the_mean_size": 4.7, "mean_absolute_difference_in_changes_between_members_as_percent_of_their_mean_size": 0.0}, "CCSD(T) on a cluster against r²SCAN+rVV10": {"on_each_member's_sign": {"agree": 2, "disagree": 0}, "on_each_pair's_order": {"agree": 1, "disagree": 0}, "mean_difference": 0.065, "mean_absolute_difference_as_percent_of_the_mean_size": 15.3, "mean_absolute_difference_in_changes_between_members_as_percent_of_their_mean_size": 20.0}, "RPBE against r²SCAN+rVV10": {"on_each_member's_sign": {"agree": 2, "disagree": 0}, "on_each_pair's_order": {"agree": 1, "disagree": 0}, "mean_difference": 0.235, "mean_absolute_difference_as_percent_of_the_mean_size": 55.3, "mean_absolute_difference_in_changes_between_members_as_percent_of_their_mean_size": 60.0}, "ωB97M-V on a cluster against r²SCAN+rVV10": {"on_each_member's_sign": {"agree": 2, "disagree": 0}, "on_each_pair's_order": {"agree": 1, "disagree": 0}, "mean_difference": 0.05, "mean_absolute_difference_as_percent_of_the_mean_size": 11.8, "mean_absolute_difference_in_changes_between_members_as_percent_of_their_mean_size": 40.0}}}, {"quantity": "the reaction energy, in eV", "methods_and_checks": [{"for": ["HF", "H₂O"], "about": "Plane-wave PAW DFT on slabs in VASP 6.6.1, with no zero-point terms. A learned potential proposed the structures, r²SCAN+rVV10 converged them, and any other method is a single point on those. Where 17 saddles from the same search were set against experiments, mostly for small molecules on silicon and metals, r²SCAN+rVV10's energy from the gas was off by 0.38 eV on average (70% of their mean size), and too low in 16. Against seven measured activation energies of eliminations from silanes, halodisilanes and germanes in the gas, r²SCAN+rVV10 with zero-point terms was off by 0.18 eV on average (8%), and missed our mark on the changes between like reactions (0.28 eV off, or about 100% of their mean size). On those molecules ωB97M-V (7%) and CCSD(T) (5%) met our marks. The highest step of one atom's removal didn't predict the measured activation energies of eight whole etches of Si and SiO₂, and missed our mark. Three of those, all by halogens or their atoms, had a stage for which no path to a stable product was found, and the other five were off by 0.8 eV on average (about 80%). These checks, and any counts of repeated searches, are from calculations in our DFT code, another code. The quickest 26 of 28 steps that were searched afresh in both codes had the same sort of outcome, though in one a search found only a part of the path. Their r²SCAN+rVV10 barriers and other energies differed by a mean 0.018 eV (under 2%), and by at most 0.05 eV but for two reaction energies (0.13 and 0.28 eV), whose searches probably found different products. The other 2 weren't compared. RPBE has no dispersion term, so can put a state that dispersion binds, as it does a large adsorbed molecule, far too high. The methods' agreement is therefore also counted without it. A value “on a cluster” is a hybrid's on the slab, corrected to the named method on a cluster that is cut from it, and so isn't independent of that hybrid's."}, {"for": ["H₂O₂"], "about": "Plane-wave PAW DFT on slabs in VASP 6.6.1, with no zero-point terms. A learned potential proposed the structures, r²SCAN+rVV10 converged them, and any other method is a single point on those. Where 17 saddles from the same search were set against experiments, mostly for small molecules on silicon and metals, r²SCAN+rVV10's energy from the gas was off by 0.38 eV on average (70% of their mean size), and too low in 16. Against seven measured activation energies of eliminations from silanes, halodisilanes and germanes in the gas, r²SCAN+rVV10 with zero-point terms was off by 0.18 eV on average (8%), and missed our mark on the changes between like reactions (0.28 eV off, or about 100% of their mean size). On those molecules ωB97M-V (7%) and CCSD(T) (5%) met our marks. The highest step of one atom's removal didn't predict the measured activation energies of eight whole etches of Si and SiO₂, and missed our mark. Three of those, all by halogens or their atoms, had a stage for which no path to a stable product was found, and the other five were off by 0.8 eV on average (about 80%). These checks, and any counts of repeated searches, are from calculations in our DFT code, another code. The quickest 26 of 28 steps that were searched afresh in both codes had the same sort of outcome, though in one a search found only a part of the path. Their r²SCAN+rVV10 barriers and other energies differed by a mean 0.018 eV (under 2%), and by at most 0.05 eV but for two reaction energies (0.13 and 0.28 eV), whose searches probably found different products. The other 2 weren't compared. RPBE has no dispersion term, so can put a state that dispersion binds, as it does a large adsorbed molecule, far too high. The methods' agreement is therefore also counted without it."}], "members": [{"member": "HF", "r²SCAN+rVV10": -0.96, "CCSD(T) on a cluster": -0.89, "HSE06-D3(BJ)": -0.73, "rev-vdW-DF2": -0.85, "RPBE": -0.65, "ωB97M-V on a cluster": -0.97}, {"member": "H₂O", "r²SCAN+rVV10": -0.53, "CCSD(T) on a cluster": -0.46, "HSE06-D3(BJ)": -0.33, "rev-vdW-DF2": -0.44, "RPBE": -0.15, "ωB97M-V on a cluster": -0.54}, {"member": "H₂O₂", "note": "Its own record lists a doubt. A search for the etchant's first reaction there has a record of its own.", "r²SCAN+rVV10": -4.81, "HSE06-D3(BJ)": -4.55, "rev-vdW-DF2": -4.48, "RPBE": -3.87}], "agreement": {"margin": 0.03, "all methods but CCSD(T) on a cluster and RPBE and ωB97M-V on a cluster": {"on_each_member's_sign": {"agree": 3, "disagree": 0}, "on_each_pair's_order": {"agree": 3, "disagree": 0}}, "all methods": {"on_each_member's_sign": {"agree": 3, "disagree": 0}, "on_each_pair's_order": {"agree": 3, "disagree": 0}}, "HSE06-D3(BJ) against r²SCAN+rVV10": {"on_each_member's_sign": {"agree": 3, "disagree": 0}, "on_each_pair's_order": {"agree": 3, "disagree": 0}, "mean_difference": 0.23, "mean_absolute_difference_as_percent_of_the_mean_size": 11.0, "mean_absolute_difference_in_changes_between_members_as_percent_of_their_mean_size": 1.4}, "rev-vdW-DF2 against r²SCAN+rVV10": {"on_each_member's_sign": {"agree": 3, "disagree": 0}, "on_each_pair's_order": {"agree": 3, "disagree": 0}, "mean_difference": 0.177, "mean_absolute_difference_as_percent_of_the_mean_size": 8.4, "mean_absolute_difference_in_changes_between_members_as_percent_of_their_mean_size": 5.6}, "RPBE against r²SCAN+rVV10": {"on_each_member's_sign": {"agree": 3, "disagree": 0}, "on_each_pair's_order": {"agree": 3, "disagree": 0}, "mean_difference": 0.543, "mean_absolute_difference_as_percent_of_the_mean_size": 25.9, "mean_absolute_difference_in_changes_between_members_as_percent_of_their_mean_size": 14.7}, "CCSD(T) on a cluster against r²SCAN+rVV10": {"on_each_member's_sign": {"agree": 2, "disagree": 0}, "on_each_pair's_order": {"agree": 1, "disagree": 0}, "mean_difference": 0.07, "mean_absolute_difference_as_percent_of_the_mean_size": 9.4, "mean_absolute_difference_in_changes_between_members_as_percent_of_their_mean_size": 0.0}, "ωB97M-V on a cluster against r²SCAN+rVV10": {"on_each_member's_sign": {"agree": 2, "disagree": 0}, "on_each_pair's_order": {"agree": 1, "disagree": 0}, "mean_difference": -0.01, "mean_absolute_difference_as_percent_of_the_mean_size": 1.3, "mean_absolute_difference_in_changes_between_members_as_percent_of_their_mean_size": 0.0}}}]}